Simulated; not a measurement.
{"film": "amorphous Ga–Zn oxide (Ga:Zn = 1:2)", "defect": "one added F", "series": "Added F atoms in amorphous Ga–Zn oxide (Ga:Zn = 1:2), from site to site", "method": "Plane-wave PAW DFT in our DFT code, at the one k-point (¼, ¼, ¼) and at the film's own fixed lattice. r²SCAN found the structures, with the middle of a smooth cutoff at 330 eV in the searches and then at 540 eV. HSE06, DD-PBE0 and HISS are single points at those structures, at 510 eV. DD-PBE0 has 1/ε∞ = 0.302 of exact exchange, by the film's calculated ε∞, and HISS is a double range-separated hybrid. An even number of electrons was relaxed without spin, and then tested for a lower magnetic state in r²SCAN, but not in the hybrids. \"HSE06, relaxed\" is no single point, but has each structure converged again in HSE06. At each charge DFT relaxed starting structures about the site. Where a first round of those gave a form of the wanted sort, with an even number of electrons, a learned potential proposed more. The lowest form of that sort was taken, which needn't be the lowest in the cell. Where hops were searched, it then settled, step by step, into any lower minimum that it reaches with its charge kept, either over less than 0.2 eV or, if that minimum is no hop away, by a way no higher than its lowest hop. The film wasn't annealed about it. Only the ion F⁻ was searched, between the film's atoms or in the place of an O that it pushes out. The first starts lay within about 3.5 Å of the chosen O, and were followed wherever they relaxed to. A formation energy has the Fermi level at the same method's conduction edge, counts F from ½F₂ at rest, and has Kumagai and Oba's correction for a charge's images. The edges are from a 2×2×2 mesh through Γ. Electrons that spread over more than a quarter of the atoms are the band's, and give no value. Atoms' charges and spins, lengths and harmonic wavenumbers are r²SCAN's, the last with all but the defect's own atoms held. A free energy adds the ideal gases, those atoms' modes and an O₂'s spin states, less the chosen O's three modes for each O of the film that those atoms include or replace, and no other change in the film's vibrations or edges. To see whether the glass itself had relaxed, each of r²SCAN's forms was undone and relaxed, which can miss a gain. A form one hop away wasn't, and may include one. It's the end of a hop that was recorded, and others may end lower. In, Ga and Zn count as bonded to O, F or N within 2.65, 2.35 and 2.5 Å, and to Cl within 0.35 more. Two anions are bonded within 2.1 Å, or 2.3 with Cl. A metal's count of O leaves out an added O₂. Its bond to O is broken or made if it passes that length by 0.15 Å on both sides. Coordinates are in Å from the middle of the defect's anions, or from the O that has most of a lone hole, as are a form's distances to the chosen site and to other forms. The film's change leaves out any atom that is added or taken out, with its bonds.", "film's_making": "The film is modelled by 7 cubic, periodic and stoichiometric cells of 156 atoms, with no surface and no hydrogen of their own. A learned potential cooled each from a melt, at 30 K/ps from 1,900 to 700 K, at no pressure. Most compositions were cooled more slowly, but those like this one then tend to crystallise. 1 more of this film's cells was dropped for beginning to crystallise. r²SCAN relaxed the cells to zero pressure, though a cube keeps a shear stress of about 1 GPa, and aged them: it put a vacancy (neutral, and +2) or a proton at each O, or a hydride beside each metal atom, relaxed, undid that and relaxed again, and kept any form that was over 0.04 eV lower with no O–O or metal–metal bond. A wider search can still find lower ones. A sputtered or ALD film isn't made so, and its structure may differ.", "known_errors": "At 30 sites of ten such defects in three compositions, r²SCAN's search was repeated with up to twice the starts and other random shakes. Of their 55 forms, 51 kept their energy within 0.05 eV. The other four differed by 0.3 to 0.5 eV (20 to 35% of r²SCAN's mean gap), two each way, so a search can miss a lower form. In cells four times as large, relaxed again in r²SCAN at the lower cutoff and with no new search, 55 formation energies moved by 0.13 eV, and 39 levels by 0.12 (root mean squares; both about 9% of that gap). Those of charged added O, of two holes and of two trapped electrons moved by up to 0.5. At the same structures, 16 r²SCAN levels differed in VASP by 0.04 eV, and 47 formation energies by 0.08 (root mean squares; 3 and 6% of that gap).", "lab_check": "No energy or level of this defect in an amorphous film was compared with a measurement, so those and their trends with composition are unchecked. In crystals, the enthalpies of making ZnF₂ and GaF₃ from their metals' oxides and F₂, with O₂ given off, were compared with measured ones, at 298 K and with r²SCAN's harmonic modes. HSE06's were 2.5% off (0.05 eV for each F; a root mean square), within our bar of 0.2 eV, r²SCAN's and DD-PBE0's 3%, and HISS's 6%. HSE06's gap of amorphous InGaZnO₄ is 21% under measured ones, and DD-PBE0's and HISS's are 8 to 9% over.", "cell": {"atoms": "Ga24 Zn48 O84", "side_Å": 12.54, "film's_density_g/cm³": 5.14}, "site": "cell 6, site 126, an O that was chosen at random, apart from its cell's others", "cell's_gap_eV": {"r²SCAN": 1.54, "HSE06": 2.76, "DD-PBE0": 3.98, "HISS": 3.66, "HSE06, relaxed": 2.77}, "calculated_static_permittivity_in_the_correction": 10.6, "charges": [{"charge": "−1", "starting_structures": "45", "it_is": "a fluoride ion", "its_anions": [{"atom": "F", "its_metals_(and_how_many_O_each_has)": "Zn at 2.03 Å (4 O), Zn at 2.04 Å (3 O), Zn at 2.20 Å (3 O)", "Bader_charge_e": -0.79}], "from_the_chosen_site_Å": 5.39, "film's_change": {"furthest_move": "Zn by 0.58 Å", "move_over_0.5_Å": "1 Zn"}, "atoms_within_3.5_Å_xyz": "F 0.00 0.00 0.00; Zn -0.85 -0.38 -1.81; Zn -1.45 1.39 0.37; Zn 0.66 -1.68 1.25; O -1.24 -1.89 1.35; O 0.73 -1.53 -2.32; O -2.71 0.59 -1.01; O -0.57 2.95 -0.21; O 2.22 -2.08 0.16; O 1.36 1.95 1.92; O -0.42 1.22 -2.81; O -2.30 1.15 2.03; Zn -1.97 -0.68 2.67; Ga 2.38 -1.85 -1.70; Ga 0.95 3.26 0.76", "its_own_atoms'_wavenumbers_cm⁻¹": [310, 291, 228], "formation_energy_eV": {"r²SCAN": -3.76, "HSE06": -3.83, "DD-PBE0": -4.41, "HISS": -4.45, "HSE06, relaxed": -3.84}, "of_which_the_images'_correction_in_r²SCAN_eV": 0.13, "to_add_for_a_free_energy_eV": {"against": "1 bar of F₂", "100 °C": 0.32, "250 °C": 0.45}}], "note_on_the_runs": "A run of rough relaxations has up to four, with the time of all and the steps of the longest.", "run_times": ["rough r²SCAN relaxations of a search, in our DFT code, 14 runs (156 to 157 atoms): 198 to 973 s each on 4 vCPUs (AMD EPYC, Intel Xeon).", "relaxations with a learned potential, and not DFT (157 atoms): 5 s on one shared H100.", "r²SCAN relaxation and single point, in our DFT code, 2 runs (156 to 157 atoms): 184 to 351 s each on 8 vCPUs (AMD EPYC, Intel Xeon).", "single points in HSE06, DD-PBE0, HISS, with the search for lower states, in our DFT code, 2 runs (156 to 157 atoms): 41 to 52 s each on one H100.", "HSE06 relaxation and single point, in our DFT code, 2 runs (156 to 157 atoms): 26 to 32 s each on one H100.", "r²SCAN force constants by finite differences, in our DFT code, 2 runs (156 to 157 atoms): 153 to 185 s each on 8 vCPUs (AMD EPYC).", "the molecule F₂ in each method, with its modes, in our DFT code (2 atoms): 195 s on 8 vCPUs (AMD EPYC).", "single points in r²SCAN, HSE06, DD-PBE0, HISS, with the search for lower states, in our DFT code (156 atoms): 105 s on one H100.", "single points in HSE06, with the search for lower states, in our DFT code (156 atoms): 33 s on one H100."]}